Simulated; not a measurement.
{"formula": "CuBr", "space_group": "F-43m", "property": "the optical frequencies, with the atoms that move in each", "method": {"name": "lattice dynamics at Γ, starting from the crystal as relaxed in r²SCAN", "program": "our DFT code", "run_in": "r²SCAN", "as_run": ["Our DFT code calculated the vibrations at Γ by perturbation theory in r²SCAN, for the relaxed crystal."], "in_general": "The harmonic frequencies at the zone centre of the primitive cell are calculated in the ground state's own method and magnetic order, for a metal or an insulator. They leave out the longitudinal shift, anharmonicity and the rest of the zone, so they can't show that a crystal is stable. Against 15 or more crystals' measurements, r²SCAN's and HSE06's highest frequency was typically 2 or 3% off, more if soft. Our DFT code gives the force constants, or VASP the forces on displaced atoms, from which our own scripts take them. The scripts impose the crystal's symmetry and the acoustic sum rule, and find the modes."}, "notes": ["Our DFT code calculated the vibrations at Γ by perturbation theory in r²SCAN, for the relaxed crystal."], "structure": {"cell": {"a": 5.656}, "sites": [["Cu", "4a", 0, 0, 0], ["Br", "4c", 0.25, 0.25, 0.25]], "relaxed_in": "r²SCAN", "starting_structure": "a measured one from the Crystallography Open Database"}, "values": {"lowest_optical_vibration_at_Γ_in_cm⁻¹": 132, "highest_vibration_at_Γ_without_the_longitudinal_shift_in_cm⁻¹": 132}, "notes_on_the_results": {"notes": ["Optical vibrations at Γ in cm⁻¹: 132 (×3). Its kinetic energy is 56% Cu and 44% Br. In a polar crystal these are the transverse frequencies.", "Each element's frequency in cm⁻¹, if one of its atoms moved in every primitive cell, all in step, with the other atoms held, as a root mean square over sites and directions: Cu 99 and Br 88. That leaves out the forces between an atom and its own copies, the nearest 4.0 Å away, so an atom that moved alone could be far faster. The root mean square of all the frequencies at Γ, with the three acoustic ones as zero, is 93 cm⁻¹."]}, "run_times": {"this_calculation": ["Our DFT code, r²SCAN DFPT Γ-point phonons with their ground state (2 atoms, 8×8×8 k-mesh): 34 s on 4 vCPUs (Intel Xeon)."]}}